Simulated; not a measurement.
{"fragment": "CH3NC(CH2)NCH2", "formula": "C4H7N2", "face": "θ-CuAl₂(101)", "about": "Part of a network of reactions for the thermal atomic layer deposition of CuAl2 on itself. The slab was cut from the crystal at rev-vdW-DF2's lattice (a = 6.044, c = 4.870 Å), and is 6.3 Å thick, with its lowest 42% of atoms held and Al and Cu outermost. In rev-vdW-DF2 its surface energy is 20% above that of the lowest face that was tried, (001), at chemical potentials midway between those of the film's equilibria with its two neighbouring solids. In rev-vdW-DF2's tests of this slab with Cl, CO and an adatom, a finer k-mesh than the energies' moved an energy of adsorption by up to 0.03 eV (2.5%), a wider cell (where the site was the same) by 0.01 eV (1.1%), and more held layers by 0.11 eV (10.4%), where the percentages are of those energies' mean size. By rev-vdW-DF2's static energies this ending would take up more Al even at the film's Al-poor limit, so a lone fragment here binds to a face that would probably be partly covered. The film is taken to be this form of the crystal, though it may grow in another, or be amorphous.", "method": "Plane-wave PAW DFT. rev-vdW-DF2 made the structures and vibrations, from starts that learned potentials proposed, and r²SCAN+rVV10, optB88-vdW and RPBE are single points on those structures. optB88-vdW is close kin to rev-vdW-DF2, so their agreement shows little, and RPBE has no dispersion, so it binds large fragments too weakly. A star marks what is adsorbed. Each fragment is alone in its cell on a clean face, where a film that grows is crowded and rough. Energies are electronic, with no zero-point energy unless they say so. The slab is Al48Cu24, with its lowest 30 atoms held, in a cell of 1.41 nm² by 22.5 Å, with a dipole correction. Its k-mesh is 2×2 shifted for structures and 3×3 shifted for energies, which are extrapolated from a Gaussian smearing of 0.2 eV. Each energy had a search for lower electronic states. rev-vdW-DF2's also tested for a magnet, and the other methods have spin only where it found one. Free molecules and solids were relaxed in rev-vdW-DF2 too, in cells and meshes of their own, and each method has one cutoff for them and the slab. Atoms count as bonded within 1.22 times the sum of their covalent radii plus 0.1 Å, and hollows of different stacking aren't told apart. Wavenumbers are with the slab held still, so by the reduced mass the stretch of a bond to one of its atoms is too low, by up to about half where that atom is much the lighter.", "search": "The learned potential PET-MAD relaxed 112 starts, which were made by docking it at random sites. It then tried 96 changes to the lowest. Another learned potential relaxed 144 more starts. DFT relaxed 5 of the proposed structures.", "known_errors": ["Against 9 binding energies of H, O and small molecules on Ru, Rh and Ir, derived from measurements, the mean absolute error was 0.33 eV (29% of the mean size) in rev-vdW-DF2, 0.49 (43%) in r²SCAN+rVV10, 0.33 (29%) in optB88-vdW and 0.29 (25%) in RPBE. In rev-vdW-DF2, all of them were too strong. RPBE's error is mostly that of NH₃ and two alkanes, which it binds too weakly or not at all. In rev-vdW-DF2, 7 differences between them of over 0.2 eV (0.61 on average) were 25% off, and 100% had the right sign. So rev-vdW-DF2 missed our pass mark (0.2 eV and 25%, with differences under 50% off and 85% right in sign). Trends between faces are barely tested. No measured case had a halogen, a precursor or a large ligand, or was on Mo or a compound.", "A random 75 early fragments were searched again, about three times as hard and from another seed. In rev-vdW-DF2 that found a state over 0.1 eV lower (3% of a mean formation energy) in 6 of them, by at most 0.8 eV. The larger ones among them had had about 50 to 65 starts on PET-MAD, where later ones have 112."], "first_starts_that_became_something_else_on_PET-MAD": {"cyclo[C(NCH3)CH2N(CH2)]*": 3, "cyclo[C(CH2)N(CH3)CH2N]*": 1}, "formation_energy_eV": {"reaction": "4 CH4(g) + 2 NH3(g) → CH3NC(CH2)NCH2* + 7.5 H2(g)", "rev-vdW-DF2": 3.99, "r²SCAN+rVV10": 4.48, "optB88-vdW": 3.8, "RPBE": 6.13, "range": "2.33 eV, 51% of their mean size (0.68 eV without RPBE)", "signs": "agree"}, "in_rev-vdW-DF2": {"bonded": "C to 1 Al (×2); N to 1 Al and 1 Cu; N to 1 Al", "bonds_to_the_slab_Å": {"C1–Al(s)": [2.05], "N4–Al(s)": [1.98], "N4–Cu(s)": [2.03], "C6–Al(s)": [2.26], "N9–Al(s)": [1.92]}, "own_bonds_Å": {"C1–N4": 1.49, "N4–C5": 1.42, "C5–C6": 1.43, "C5–N9": 1.34, "N9–C10": 1.47}, "bader_charge_e": -2.19, "bader_charges_e": {"C1": -0.33, "N4": -1.31, "C5": 0.82, "C6": -0.43, "N9": -1.37, "C10": 0.31}, "work_function_eV": {"clean": 4.6, "with_it": 4.07}, "d_band_centre_of_the_bonded_atoms_when_clean_eV": -3.3, "largest_move_of_a_slab_atom_Å": 0.58, "poses_and_their_eV_above_it_on_the_structures_mesh": [["C to 1 Al (×2); N to 1 Al and 1 Cu; N to 1 Al", 0.0], ["C to 1 Al; N to 1 Al and 1 Cu; N to 1 Al", 0.07], ["C to 1 Al; N to 1 Al and 1 Cu; N to 1 Al", 0.16], ["C to 1 Al; N to 1 Al (×2); C to 1 Cu (×2)", 0.29], ["C to 1 Al; N to 1 Al and 1 Cu; N to 1 Al", 0.45]], "structure_Å": "C1 0.00 0.00 1.48; H2 -0.56 -0.47 2.31; H3 0.55 0.87 1.89; N4 0.91 -1.00 0.85; C5 1.96 -1.58 1.60; C6 2.95 -0.72 2.18; H7 2.59 0.27 2.47; H8 3.63 -1.16 2.92; N9 2.10 -2.91 1.50; C10 3.14 -3.54 2.31; H11 2.99 -3.32 3.38; H12 4.15 -3.21 2.02; H13 3.09 -4.63 2.17; Al(s) -1.26 0.64 -0.01; Al(s) 1.72 -0.29 -0.81; Cu(s) -0.28 -2.07 -0.40; Al(s) 4.15 -0.12 0.37; Al(s) 1.40 -3.83 -0.04"}, "run_times": ["a search for a fragment's poses with the learned potential PET-MAD (85 atoms): 1,046 s on 16 vCPUs (Intel Xeon).", "relaxations with a learned potential, and not DFT (85 atoms): 16 s on one shared H100.", "rev-vdW-DF2 relaxation of a slab, 6 runs (72 to 85 atoms): 53 to 185 s each on 16 vCPUs (AMD EPYC, Intel Xeon).", "rev-vdW-DF2 single point on a slab, with a search for lower electronic states, 4 runs (72 to 85 atoms): 18 to 566 s each on 16 vCPUs (AMD EPYC, Intel Xeon).", "r²SCAN+rVV10 single point on a slab, with a search for lower electronic states, 2 runs (72 to 85 atoms): 143 to 152 s each on 16 vCPUs (AMD EPYC, Intel Xeon).", "optB88-vdW single point on a slab, with a search for lower electronic states, 2 runs (72 to 85 atoms): 28 to 39 s each on 16 vCPUs (AMD EPYC).", "RPBE single point on a slab, with a search for lower electronic states, 2 runs (72 to 85 atoms): 21 to 41 s each on 16 vCPUs (AMD EPYC, Intel Xeon).", "rev-vdW-DF2 force constants of an adsorbate by finite differences in the DFT code, 3 runs (85 atoms): 554 to 1,032 s each on 16 vCPUs (Intel Xeon)."]}